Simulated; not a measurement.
{"formula": "SrH2", "space_group": "Pnma", "property": "relaxed structure and ground state", "method": {"name": "PBEsol", "program": "VASP 6.6.1", "in_general": "The crystal is relaxed with density functional theory in VASP, a plane-wave PAW code, using PBEsol, a GGA functional, with spin. DFT starts from a learned potential's guess (PET-MAD or PET-OMat) where that lies near the starting structure, and from the starting structure too where the guess goes far. A few collinear magnetic orders are tried wherever a moment survives, and the relaxation keeps the starting symmetry unless such an order lowers it. All this is at 0 K, for perfectly ordered crystals, without zero-point energy, spin–orbit coupling, a Hubbard U or long-range dispersion forces. VASP gives the energies, forces and stresses, and our own optimiser moves the atoms and the cell, with the stress corrected for the finite cutoff."}, "values": {"volume_Å3_per_atom": 14.26, "density_g_per_cm3": 3.48, "formation_energy_eV_per_atom": -0.598, "band_gap_eV": 2.87, "least_direct_gap_eV": 3.66, "magnetic_order": "none"}, "structure": {"cell": {"a": 6.245, "b": 3.809, "c": 7.192}, "sites": [["Sr", "4c", 0.2393, 0.25, 0.1111], ["H", "4c", 0.3538, 0.25, 0.428], ["H", "4c", 0.4735, 0.25, 0.818]], "relaxed_in": "PBEsol", "starting_structure": "a measured one, of the deuterated compound, from the Crystallography Open Database", "before_relaxation": {"space_group": "Pnma", "cell": {"a": 6.361, "b": 3.857, "c": 7.303}, "sites": [["Sr", "4c", 0.2393, 0.25, 0.1105], ["H", "4c", 0.37, 0.25, 0.42], ["H", "4c", 0.45, 0.25, 0.83]]}}, "measured": ["Measured at 293 K: a = 6.361 Å, b = 3.857 Å and c = 7.303 Å (European Journal of Solid State and Inorganic Chemistry 33, 453, 1996; COD 4030810). That crystal had deuterium in place of hydrogen. The relaxed volume is 4.5% smaller. In the measured cell, the relaxed fractional coordinates put every atom but H within 0.01 Å of its measured place, and every H within 0.18 Å."], "notes_on_the_results": {"notes": ["Relaxed SrH₂: space group Pnma, 12 atoms in the primitive cell, 14.26 Å³ per atom, 3.48 g/cm³", "Neighbours: Sr has 9 H at 2.39 to 2.76 Å. H1 has 4 Sr (3 at 2.39 and 1 at 2.42 Å). H2 has 5 Sr (1 at 2.57, 2 at 2.67 and 2 at 2.76 Å). The shortest Sr–Sr distance is 3.71 Å.", "DFT ends in this structure both from the starting structure and from a learned potential's guess.", "Formation energy: −0.598 eV per atom, from fcc Sr (space group Fm-3m) and H₂ molecules.", "Magnetism: no moments survive from a start with parallel spins.", "Band gap (PBEsol): 2.87 eV, indirect, from Γ to a point near k = (0.46, 0.36, 0). The least direct gap is 3.66 eV, at a point near k = (0, 0, 0.27). Here k is in the reciprocal axes of the conventional cell."]}, "run_times": {"this_calculation": ["VASP, PBEsol single point, 3 runs (12 atoms): from 26 s (128 k-points) to 55 s (45 k-points, spin-polarised, light settings) on 16 vCPUs, summing to 2.2 min.", "The learned potential PET-OMat, finite-difference Hessian to precondition DFT's relaxation, 2 runs (12 atoms): 7 to 8 s each on 4 vCPUs (Intel Xeon).", "VASP, PBEsol relaxation, 2 runs (12 atoms): 37 s (45 k-points, 3 steps) and 38 s (24 k-points, 4 steps) on 16 vCPUs.", "VASP, PBEsol single point with band energies (12 atoms, 48 k-points, bands at 119 k-points): 45 s on 16 vCPUs (Intel Xeon).", "Together these used 69 vCPU-minutes."]}}